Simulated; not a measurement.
{"formula": "La2PdSn6", "space_group": "Amm2", "property": "relaxed structure and formation energy", "method": {"name": "r²SCAN", "program": "dft", "known_error": "On alloys and other crystals with few anions or none in our tests, it missed measured formation enthalpies by 0.05 eV per atom and volumes by 1.5% on average. Its competing phases and elements may have used any of our builds. Put on one zero, their energies agreed within 0.13 meV per atom in nine of ten, but about one magnetic run in fifty ended in another state."}, "notes": ["A learned potential took the relaxation's first steps, and DFT finished it. No distortion of lower symmetry was looked for, except any that an order of spins or orbitals brings, so the crystal may be unstable against one.", "The values with spin–orbit coupling rest on a further run, with no atom moved. All the others leave it out.", "The hull is built from a list of measured and predicted phases of these elements, in the same method. Most of those were relaxed by a learned potential and then loosely by DFT, which in a few left the potential's cell as it was.", "In our tests the cohesive energies of 22 transition metals missed by 0.4 eV per atom on average, and a compound carries its elements' errors in proportion.", "The states at the Fermi level are averaged over about 0.1 eV.", "A label such as La1 counts that element's sites, in the structure's order.", "The formation energy is relative to double hcp La, fcc Pd (ferromagnetic in r²SCAN, unlike the real metal; the moments lower that metal by about 10 meV per Pd atom) and grey Sn.", "r²SCAN puts grey tin, the reference for Sn, about 0.1 eV per atom too far below white tin, the metal (against the real difference in Mehl et al., arXiv:2010.07168). So a metal's formation energy can be about 0.1 eV too high for each Sn atom, as our fit to measured intermetallics also finds, with a wide scatter. That changes its energy above the hull only where elemental Sn is a competing phase."], "values": {"formation_energy_eV_per_atom": -0.642, "energy_above_hull_meV_per_atom": 27, "cohesive_energy_eV_per_atom": 4.14, "band_gap_eV": 0.0, "states_at_fermi_level_per_eV_per_atom": 0.28, "unenhanced_sommerfeld_coefficient_mJ_per_K2_per_mol_of_atoms": 0.66, "density_g_per_cm3": 7.35, "volume_Å3_per_atom": 27.54, "magnetic_order": "none", "formation_energy_with_spin_orbit_eV_per_atom": -0.641, "band_gap_with_spin_orbit_eV": 0.0, "states_at_fermi_level_with_spin_orbit_per_eV_per_atom": 0.28, "dimensions_of_bonding": 3, "is_polar": true, "nearest_neighbours_Å": {"Pd–Sn": 2.6, "Sn–Sn": 2.86, "La–Sn": 3.33}, "neighbours": {"La1": "10 Sn at 3.43 to 3.81 Å and 4 Pd at 3.46 Å", "La2": "10 Sn (4 at 3.33, 4 at 3.37 and 2 at 3.57 Å)", "Pd": "5 Sn (1 at 2.60, 2 at 2.67 and 2 at 2.68 Å) and 4 La at 3.46 Å", "Sn1 and Sn3": "2 Pd at 2.67 to 2.68 Å, 5 Sn at 2.86 to 3.19 Å and 2 La at 3.57 to 3.58 Å", "Sn2 and Sn4": "5 Sn at 2.86 to 3.19 Å and 2 La at 3.37 Å", "Sn5": "1 Pd at 2.60 Å, 2 Sn at 2.88 Å and 6 La (4 at 3.43 and 2 at 3.57 Å)", "Sn6": "2 Sn at 2.88 Å (103° apart) and 6 La (4 at 3.33 and 2 at 3.81 Å)"}, "lowest_mixture_of_other_formulas": [{"formula": "LaPdSn3", "space_group": "Cmmm", "share_of_atoms": 0.556, "formation_energy_eV_per_atom": -0.699, "structure_is_from": "OQMD"}, {"formula": "La2Sn5", "space_group": "Cmmm", "share_of_atoms": 0.389, "formation_energy_eV_per_atom": -0.641, "structure_is_from": "the Materials Project"}, {"formula": "Sn", "share_of_atoms": 0.056}], "energy_above_that_mixture_meV_per_atom": -4}, "structure": {"cell": {"a": 4.524, "b": 4.503, "c": 24.327}, "sites": [["La", "2a", 0, 0, 0], ["La", "2a", 0, 0, 0.3346], ["Pd", "2b", 0.5, 0, 0.5548], ["Sn", "2a", 0, 0, 0.6139], ["Sn", "2a", 0, 0, 0.7314], ["Sn", "2b", 0.5, 0, 0.114], ["Sn", "2b", 0.5, 0, 0.2319], ["Sn", "2b", 0.5, 0, 0.4479], ["Sn", "2b", 0.5, 0, 0.874]], "relaxed_in": "r²SCAN", "before_relaxation": {"source": "a calculated one from the Alexandria database", "space_group": "Amm2", "cell": {"a": 4.541, "b": 4.528, "c": 24.247}, "sites": [["La", "2a", 0, 0, 0], ["La", "2a", 0, 0, 0.3367], ["Pd", "2b", 0.5, 0, 0.5548], ["Sn", "2a", 0, 0, 0.6153], ["Sn", "2a", 0, 0, 0.7344], ["Sn", "2b", 0.5, 0, 0.1153], ["Sn", "2b", 0.5, 0, 0.2348], ["Sn", "2b", 0.5, 0, 0.4472], ["Sn", "2b", 0.5, 0, 0.8717]]}}, "notes_on_the_results": {"notes": ["The crystal lies 27 meV per atom above another structure of this formula, one built by analogy with a form of Dy₂PdGe₆, in space group Cmce. That structure has a formation energy of −0.668 eV per atom and 27.4 Å³ per atom, and is listed with 36 atoms in its primitive cell. On its own mesh of k-points, that structure's gap is zero in r²SCAN.", "The relaxed crystal is itself among the listed phases, one from Alexandria.", "No lower state came from starting with parallel or opposed spins."]}, "run_times": {"relaxation_and_ground_state": ["The learned potential PET-MAD, first guess at the structure, which DFT may not use (9 atoms): 11 s on 4 vCPUs (AMD EPYC).", "r²SCAN single point, 8 runs (9 atoms): from 15 s (160 k-points, light settings) to 39 s (432 k-points) on 4 vCPUs (AMD EPYC), summing to 3.6 min.", "r²SCAN single point, 5 runs (18 atoms, spin-polarised, light settings): from 23 s to 39 s (both of those: 80 k-points) on 16 vCPUs (AMD EPYC), summing to 2.6 min.", "r²SCAN relaxation, 2 runs (9 atoms): 20 s (160 k-points, 5 steps) and 24 s (432 k-points, 4 steps) on 16 vCPUs (AMD EPYC).", "r²SCAN single point with band energies (9 atoms, 243 k-points, bands at 182 k-points): 17 s on 16 vCPUs (AMD EPYC).", "r²SCAN single point with density of states (9 atoms, 100 k-points, 800-point k-mesh for the density of states): 18 s on 16 vCPUs (AMD EPYC).", "r²SCAN+SOC single point with density of states (9 atoms, 100 k-points, 800-point k-mesh for the density of states): 52 s on 16 vCPUs (AMD EPYC).", "Together these used 92 vCPU-minutes."]}}